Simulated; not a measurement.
{"property": "hyperfine couplings of a paramagnetic defect, as ESR and ENDOR would see them", "host": "rock-salt MgO", "formula": "MgO", "defect": "Cr on a site of Mg", "symbol": "Cr_Mg", "charge": 1, "spin_S": "3/2", "method": "Every coupling is calculated by DFT, and not measured, in the plane-wave PAW program VASP 6.6.1 (a patched build), with the tensors as in Szász, Hornos, Marsman and Gali (Phys. Rev. B 88, 075202). Each is under its method's name: the screened hybrid HSE06; DD-PBE0, an unscreened hybrid with a share of 1/ε∞ = 0.333 of exact exchange (with ε∞ from r²SCAN in our DFT code); the meta-GGA r²SCAN; or the GGA PBEsol. With less exact exchange a trapped carrier tends to spread further. The cell has 160 sites, on r²SCAN's lattice from our DFT code, with the Γ point alone, a cutoff of 405 eV and the PAW files Cr_pv, Mg_pv and O. The starting structure and the spin came from an earlier search over sites, shapes and spins, in r²SCAN and HSE06 in our DFT code. HSE06 relaxed it at that spin, aiming at forces under 0.05 eV/Å. Each method was then made self-consistent at that one structure and spin, from HSE06's orbitals. The contact term includes VASP's perturbative term for the core's polarisation at Cr and O, which VASP finds with a GGA's potential in every method. It leaves out the frozen core's polarisation at Mg. No zero-field splitting is given, since this method can't give one for spins on heavier atoms or on separate anions. The calculation is scalar-relativistic, with no spin–orbit coupling, and so has no g shift and no orbital term. It has no vibrations either. Nuclear spins, moments and abundances are from EasySpin's table, after Stone (IAEA INDC(NDS)-0658 and 0650).", "lab_check": "For transition-metal guests' own nuclei, the method missed its check against 28 measured couplings: HSE06's median error in a coupling's size was 39%, with 8 within 30%. DD-PBE0's was 39%, r²SCAN's 51% and PBEsol's 48%. Even the 16 d³ and d⁵ ions of V to Fe, which have little orbital moment, were all too small in size in HSE06, by 30 to 57%. The 5 d⁷ and d⁸ ions of Co, Ni and Cu, whose orbital term is left out, were all too large, by 15 to 216%. For nuclei other than transition-metal guests' own, the method passed its check against 73 measured couplings of 45 centres: HSE06's median error in a coupling's size was 7%, with 65 within 30%. DD-PBE0's was 7%, r²SCAN's 10% and PBEsol's 19%. HSE06's median error in 16 measured quadrupole couplings' sizes was 8%, and 58 of 71 centres had the point group of their source's model. Signs weren't checked, and many of the measured values were read from abstracts or from others' tables. Another 8 measured centres have no finished calculation.", "known_error": "In tests in HSE06 on a few centres, the largest coupling of the atom with the most spin changed by up to 7% in a cell twice as large (5 centres, in SiC, AlN, Si₃N₄ and HfO₂), by up to 3% with a higher cutoff and finer grids (9 centres), and by under 1% when relaxed further (10). In the first two of those tests, weaker couplings changed by up to 11% and 6%. All of those were at the Γ point. For five more centres in smaller cells of InGaZnO₄, In₂O₃ and ZnO, three of them at a mean-value point, the higher cutoff and finer grids changed none by over 4%. In narrower gaps the spin reaches further, and the errors are larger: for Se⁺ in Si, in PBEsol, 512 sites on a mesh changed the nearest Si's coupling by about 20%, and a weaker one by over a factor of two. Each PAW file was tested on a few small radicals or free ions, against all-electron X2C in PySCF in the same functional, with the coupling's operator by our own code. Each isotope below has VASP's error in a for the worst test with s-like spin, and for the worst with pure p or d spin, whose a comes from polarisation alone, where there was such a test. Those errors are percentages of the all-electron HSE06 value, and a positive one lies on the side away from zero. With p or d spin, much of r²SCAN's and PBEsol's difference from HSE06 in a is this error in the core's treatment, so b and the atoms' spins compare the functionals more fairly. The field gradients weren't tested in that way. Quadrupole couplings of B, Zn, Ga, Ge and In may be somewhat off. Searching 47 defects again, with three times the random moves, found a state that was over 0.1 eV lower at 5 of their 154 stable charges (3%), all in oxides.", "definitions": "Couplings are for H = S·A·I, with the state's whole spin S, and include the sign of the isotope's magnetic moment. The isotropic part a is the contact term. The axial part b is half of the dipolar principal value of largest size, so an axial tensor has a + 2b along its axis and a − b across it. At g = 2, 28.0 MHz splits a line by 1 mT. Vzz is the electric field gradient's principal value of largest size, and η is |Vxx − Vyy|/|Vzz|. In the methods other than HSE06, b and Vzz are from the principal values whose axes lie nearest to HSE06's. An atom's spin is the net spin, in electrons, of all the space that is nearer to it than to any other atom, so a vacancy's is shared among its neighbours. The parts by angular momentum are those within its PAW sphere, which misses much of a diffuse orbital and can take in some of a neighbour's. Places are in Å from the defect's middle. They and the axes are in the Cartesian frame of the primitive cell below. A small v is a vacancy.", "notes": ["Spin lies in the d shell of Cr. Except in high-spin d⁵ and octahedral d³, the missing orbital term can change its couplings by up to a factor of three, or even their sign."], "structure_in_HSE06": {"in_words": "One Cr lies on a 6-fold site of Mg, with 6 O at 2.02 Å.", "atoms_as_element_x_y_z_spin": ["Cr 0.00 0.00 0.00 2.85", "O 0.00 0.00 -2.02 0.02", "O 2.02 0.00 0.00 0.02", "O 0.00 2.02 0.00 0.02", "O -2.02 0.00 0.00 0.02", "O 0.00 -2.02 0.00 0.02", "O 0.00 0.00 2.02 0.02"]}, "spin_on_all_atoms_by_element": {"HSE06": {"Cr": 2.85, "Mg": 0.01, "O": 0.14}, "DD-PBE0": {"Cr": 2.86, "Mg": 0.01, "O": 0.14}, "r²SCAN": {"Cr": 2.8, "Mg": 0.01, "O": 0.18}, "PBEsol": {"Cr": 2.76, "Mg": 0.03, "O": 0.22}}, "isotopes": {"⁵³Cr": {"I": "3/2", "γ/2π_MHz/T": -2.411, "Q_barn": -0.15, "natural_abundance_percent": 9.501, "tests_on_radicals": {"with pure d spin": {"all_electron_a_in_HSE06_MHz": 62.9, "VASP's_error_percent": {"HSE06": 1, "r²SCAN": 27, "PBEsol": 7}}}}, "¹⁷O": {"I": "5/2", "γ/2π_MHz/T": -5.774, "Q_barn": -0.0256, "natural_abundance_percent": 0.038, "tests_on_radicals": {"with s-like spin": {"all_electron_a_in_HSE06_MHz": -275, "VASP's_error_percent": {"HSE06": 3, "r²SCAN": 15, "PBEsol": 6}}, "with pure p spin": {"all_electron_a_in_HSE06_MHz": -58.8, "VASP's_error_percent": {"HSE06": 5, "r²SCAN": 69, "PBEsol": 19}}, "VASP's_error_in_b_in_HSE06_percent": 2}}, "²⁵Mg": {"I": "5/2", "γ/2π_MHz/T": -2.608, "Q_barn": 0.199, "natural_abundance_percent": 10.0, "tests_on_radicals": {"with s-like spin": {"all_electron_a_in_HSE06_MHz": -177, "VASP's_error_percent": {"HSE06": 0, "r²SCAN": -6, "PBEsol": 0}}, "VASP's_error_in_b_in_HSE06_percent": 1}}}, "about_the_shells": "No symmetry was imposed on the runs. The approximate point group has those of the crystal's operations that keep the nearby atoms within 0.07 Å (0.2 Å in a flexible network, if its bonds match), and the main spins and their couplings within 15%, in HSE06 or on a mesh if one was run. Spins and tensors are averaged over it, since the supercell and its k-point often have less symmetry than the defect. Where they split like nuclei by more than that, the group found is too low. A shell is the nuclei of one element that lie about as far from the defect's middle and whose principal values match within about 5% of the largest, by symmetry or by chance. Its values are their mean, and its place, neighbours and axis are those of one of them. Only the defect's own atoms, those with the most spin and the most strongly coupled are given, and none that lies nearly as close to the defect's image in the next cell. The values are for one frozen structure, whose spin can be gathered on fewer atoms than ESR finds. A real centre that hops or tunnels between like distortions shows their average, and one on another of the host's sites may differ.", "approximate_point_group": "Oh", "shells": [{"nucleus": "⁵³Cr", "count": 1, "role": "the defect's own and the one with the most spin in HSE06", "place_Å": "0.00 0.00 0.00", "neighbours": "6 O at 2.02 Å", "spin_on_each_atom": {"HSE06": 2.847, "DD-PBE0": 2.861, "r²SCAN": 2.802, "PBEsol": 2.756}, "spin_in_its_sphere_in_HSE06": {"s": 0.022, "p": 0.027, "d": 2.812}, "isotropic_a_MHz": {"HSE06": 29.9, "DD-PBE0": 31.1, "r²SCAN": 27.4, "PBEsol": 27.7}, "core's_part_of_a_in_HSE06_MHz": 54.8, "axial_b_MHz": {"HSE06": 0.0, "DD-PBE0": 0.0, "r²SCAN": 0.0, "PBEsol": 0.0}, "principal_values_in_HSE06_MHz": [29.9, 29.9, 29.9], "quadrupole_coupling_eQVzz/h_MHz": {"HSE06": 0.0, "DD-PBE0": 0.0, "r²SCAN": 0.0, "PBEsol": 0.0}}, {"nucleus": "¹⁷O", "count": 6, "place_Å": "2.02 0.00 0.00", "from_the_nearest_atom_with_the_most_spin_Å": 2.02, "neighbours": "1 Cr at 2.02 Å and 5 Mg at 2.12 to 2.21 Å", "spin_on_each_atom": {"HSE06": 0.024, "DD-PBE0": 0.022, "r²SCAN": 0.03, "PBEsol": 0.035}, "spin_in_its_sphere_in_HSE06": {"s": -0.001, "p": 0.004}, "isotropic_a_MHz": {"HSE06": 1.15, "DD-PBE0": 1.25, "r²SCAN": -0.77, "PBEsol": 1.23}, "core's_part_of_a_in_HSE06_MHz": 0.38, "axial_b_MHz": {"HSE06": 1.6, "DD-PBE0": 1.51, "r²SCAN": 1.46, "PBEsol": 1.77}, "principal_values_in_HSE06_MHz": [4.35, -0.45, -0.45], "axis_of_b_in_HSE06": "1.00 0.00 0.00", "quadrupole_coupling_eQVzz/h_MHz": {"HSE06": -2.24, "DD-PBE0": -2.19, "r²SCAN": -2.27, "PBEsol": -2.31}, "η_in_HSE06": 0.0}, {"nucleus": "²⁵Mg", "count": 12, "place_Å": "2.12 0.00 -2.12", "from_the_nearest_atom_with_the_most_spin_Å": 2.99, "neighbours": "6 O at 2.08 to 2.12 Å", "spin_on_each_atom": {"HSE06": 0.001, "DD-PBE0": 0.001, "r²SCAN": 0.001, "PBEsol": 0.003}, "isotropic_a_MHz": {"HSE06": -0.34, "DD-PBE0": -0.3, "r²SCAN": -0.38, "PBEsol": -0.54}, "axial_b_MHz": {"HSE06": -0.18, "DD-PBE0": -0.18, "r²SCAN": -0.17, "PBEsol": -0.18}, "principal_values_in_HSE06_MHz": [-0.69, -0.16, -0.16], "axis_of_b_in_HSE06": "-0.71 0.00 0.71", "quadrupole_coupling_eQVzz/h_MHz": {"HSE06": -0.95, "DD-PBE0": -0.95, "r²SCAN": -0.96, "PBEsol": -0.93}}], "agreement_between_methods": {"about": "Each is against HSE06. The overlap is 1 − Σ|s − s′|/Σ(|s| + |s′|) over all atoms, and is 1 where their spins are the same. The counts and the mean are over the shells above that have a principal value of 5 MHz or more in HSE06, and the mean is of the changes' sizes, in the principal value whose axis lies nearest to that of HSE06's largest.", "DD-PBE0": {"overlap_of_the_atoms'_spins": 1.0, "shells_with_the_same_sign_of_a": "1 of 1", "mean_change_in_the_largest_principal_value_percent": 4}, "r²SCAN": {"overlap_of_the_atoms'_spins": 0.99, "shells_with_the_same_sign_of_a": "1 of 1", "mean_change_in_the_largest_principal_value_percent": 8}, "PBEsol": {"overlap_of_the_atoms'_spins": 0.97, "shells_with_the_same_sign_of_a": "1 of 1", "mean_change_in_the_largest_principal_value_percent": 7}}, "host_crystal": {"space_group": "Fm-3m", "primitive_cell_Å": ["2.1019 -2.1019 0.0000", "-2.1019 0.0000 -2.1019", "2.1019 2.1019 0.0000"], "supercell_matrix": [[1, 4, 5], [-1, -2, 3], [3, -2, -1]], "nearest_image_Å": 12.6}, "run_times": ["a rough start in PBEsol or PBEsol+U, an HSE06 relaxation, and the couplings in HSE06 and then in the three other methods, in VASP (160 atoms): 3,323 s on 16 vCPUs (AMD EPYC)."]}